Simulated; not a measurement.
{"formula": "TlAsF4", "space_group": "C2", "property": "spin–orbit splittings at the band edges", "method": {"name": "r²SCAN with spin–orbit coupling", "program": "dft", "known_error": "In our tests on 11 semiconductors with no atom heavier than tellurium, r²SCAN's split-off energies were typically 5% under the measured ones (in Carrier and Wei, arXiv:cond-mat/0403409), while its gaps are usually too narrow, and its spin splittings have had only one test against measurement (Sakano et al., arXiv:1205.3005)."}, "notes": ["The bands, and so the gap, were made self-consistent with spin–orbit coupling, with no atom moved.", "Coordinates of k are in the reciprocal axes of the conventional cell.", "The remaining notes are on the crystal's structure and ground state.", "Without spin–orbit coupling, the gap in r²SCAN of a halide of Tl or Pb is typically about 10% too narrow.", "With spin–orbit coupling a gap in r²SCAN is usually too narrow, so it needn't be nearer the real one than the gap without."], "values": {"r²SCAN_gap_without_the_coupling_eV": 4.83, "r²SCAN_gap_with_the_coupling_eV": 4.67, "valence_top_at": "near k = (0, 0.17, 0)", "conduction_bottom_at": "near k = (0.96, 0, 0.02)", "valence_spin_splitting_meV": 1, "conduction_spin_splitting_meV": 13, "conduction_spin_splitting_coefficient_α_eV_Å": 0.2}, "structure": {"cell": {"a": 7.922, "b": 4.746, "c": 6.311, "beta": 108.94}, "sites": [["Tl", "2a", 0, 0, 0], ["As", "2b", 0, 0.4923, 0.5], ["F", "4c", 0.1204, 0.5401, 0.8184], ["F", "4c", 0.1499, 0.7467, 0.4641]], "relaxed_in": "r²SCAN", "starting_structure": "a calculated one from the Alexandria database"}, "ground_state": {"method": "r²SCAN", "program": "dft", "energy_above_hull_meV_per_atom": 8, "magnetic_order": "none"}, "notes_on_the_results": {"notes": ["Without the coupling, neither edge is a threefold level that lies clear of the other bands, so no split-off energy is given.", "Spins at the valence edge: the band's two branches lie within 1 meV of each other. The edge is a valley away from the k-points at which time reversal makes them meet, so it has no linear coefficient.", "Spins at the conduction edge: the band's two branches lie 13 meV apart. The edge lies 0.035 Å⁻¹ from the zone-boundary point k = (1, 0, 0), where time reversal makes them meet, and 3.2 meV lower than the band there. Near that point they part by 2αk, with a linear coefficient α of 0.20 eV Å along [2 0 −3] and 0.10 across it. The spins mix Rashba's pattern with a radial one. Their component along any one axis makes up at most 54% of their squared length, with each direction of k weighted by its splitting squared. Rashba's pattern makes up 37% of the spins' squared length, with the same weights.", "The remaining notes are on the crystal's structure and ground state.", "The crystal lies 8 meV per atom above another structure of this formula, one built by analogy with a form of TlSbF₄, in space group P2_1/c."]}, "run_times": {"this_property": ["r²SCAN+SOC single point with band energies (6 atoms, 96 k-points, with a search for the band edges over many further k-points): 13 s on 16 vCPUs (Intel Xeon)."]}}